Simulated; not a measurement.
{"formula": "Ba5Al2Sn5", "space_group": "C2/m", "property": "relaxed structure and formation energy", "method": {"name": "r²SCAN", "program": "dft", "known_error": "On alloys and other crystals with few anions or none in our tests, it missed measured formation enthalpies by 0.05 eV per atom and volumes by 1.5% on average. Its competing phases and elements may have used any of our builds. Put on one zero, their energies agreed within 0.13 meV per atom in nine of ten, but about one magnetic run in fifty ended in another state."}, "notes": ["A learned potential took the relaxation's first steps, and DFT finished it. No distortion of lower symmetry was looked for, except any that an order of spins or orbitals brings, so the crystal may be unstable against one.", "The values with spin–orbit coupling rest on a further run, with no atom moved. All the others leave it out.", "The hull is built from a list of measured and predicted phases of these elements, in the same method. Most of those were relaxed by a learned potential and then loosely by DFT, which in a few left the potential's cell as it was.", "The states at the Fermi level are averaged over about 0.1 eV.", "A label such as Ba1 counts that element's sites, in the structure's order.", "The formation energy is relative to bcc Ba, fcc Al and grey Sn.", "Our list of phases has no other structure of this formula, so none was compared.", "r²SCAN puts grey tin, the reference for Sn, about 0.1 eV per atom too far below white tin, the metal (against the real difference in Mehl et al., arXiv:2010.07168). So a metal's formation energy can be about 0.1 eV too high for each Sn atom, as our fit to measured intermetallics also finds, with a wide scatter. That changes its energy above the hull only where elemental Sn is a competing phase."], "structure": {"cell": {"a": 18.255, "b": 4.438, "c": 13.302, "beta": 124.9}, "sites": [["Ba", "2a", 0, 0, 0], ["Ba", "4i", 0.3134, 0, 0.4146], ["Ba", "4i", 0.382, 0, 0.1919], ["Al", "4i", 0.3797, 0, 0.7426], ["Sn", "2c", 0, 0, 0.5], ["Sn", "4i", 0.0759, 0, 0.3252], ["Sn", "4i", 0.3051, 0, 0.8684]], "relaxed_in": "r²SCAN", "before_relaxation": {"source": "a calculated one from the Alexandria database", "space_group": "C2/m", "cell": {"a": 18.324, "b": 4.437, "c": 13.375, "beta": 125.01}, "sites": [["Ba", "2a", 0, 0, 0], ["Ba", "4i", 0.3113, 0, 0.4141], ["Ba", "4i", 0.382, 0, 0.1894], ["Al", "4i", 0.3809, 0, 0.744], ["Sn", "2c", 0, 0, 0.5], ["Sn", "4i", 0.075, 0, 0.326], ["Sn", "4i", 0.304, 0, 0.8683]]}}, "values": {"formation_energy_eV_per_atom": -0.61, "energy_above_hull_meV_per_atom": 102, "cohesive_energy_eV_per_atom": 3.42, "band_gap_eV": 0.0, "states_at_fermi_level_per_eV_per_atom": 0.4, "unenhanced_sommerfeld_coefficient_mJ_per_K2_per_mol_of_atoms": 0.93, "density_g_per_cm3": 5.01, "volume_Å3_per_atom": 36.83, "magnetic_order": "none", "formation_energy_with_spin_orbit_eV_per_atom": -0.613, "band_gap_with_spin_orbit_eV": 0.0, "states_at_fermi_level_with_spin_orbit_per_eV_per_atom": 0.4, "dimensions_of_bonding": 3, "is_polar": false, "nearest_neighbours_Å": {"Al–Sn": 2.69, "Sn–Sn": 3.32, "Ba–Al": 3.59, "Ba–Sn": 3.6}, "neighbours": {"Ba1": "4 Al at 3.59 Å and 6 Sn (4 at 3.68 and 2 at 3.71 Å)", "Ba2": "7 Sn at 3.60 to 3.80 Å, 3 Al (2 at 3.65 and 1 at 3.80 Å) and 1 Ba at 3.82 Å", "Ba3": "7 Sn at 3.66 to 4.03 Å, 3 Ba (1 at 3.82 and 2 at 4.44 Å) and 1 Al at 3.92 Å", "Al": "3 Sn (2 at 2.69 and 1 at 2.70 Å) and 6 Ba at 3.59 to 3.92 Å", "Sn1": "2 Sn at 3.32 Å (180° apart) and 8 Ba (4 at 3.66 and 4 at 4.03 Å)", "Sn2": "2 Al at 2.69 Å (111° apart), 1 Sn at 3.32 Å and 6 Ba at 3.60 to 3.78 Å", "Sn3": "1 Al at 2.70 Å and 7 Ba (3 at 3.68, 2 at 3.75 and 2 at 3.80 Å)"}, "lowest_mixture_of_other_formulas": [{"formula": "BaSn", "space_group": "Cmcm", "share_of_atoms": 0.611, "formation_energy_eV_per_atom": -0.846, "structure_is_from": "the Materials Project"}, {"formula": "Ba3Al2Sn4", "space_group": "C2/m", "share_of_atoms": 0.25, "formation_energy_eV_per_atom": -0.622, "structure_is_from": "OQMD"}, {"formula": "BaAl4", "space_group": "I4/mmm", "share_of_atoms": 0.139, "formation_energy_eV_per_atom": -0.28, "structure_is_from": "the Materials Project"}], "energy_above_that_mixture_meV_per_atom": 102}, "notes_on_the_results": {"notes": ["No moments survive from a start with parallel spins."]}, "run_times": {"relaxation_and_ground_state": ["The learned potential PET-MAD, first guess at the structure, which DFT may not use (12 atoms): 21 s on 4 vCPUs (AMD EPYC).", "r²SCAN single point, 2 runs (12 atoms): 20 s (80 k-points, light settings) and 66 s (24 k-points, spin-polarised) on 4 vCPUs (Intel Xeon).", "r²SCAN single point (12 atoms, 80 k-points, spin-polarised, light settings): 6 s on 16 vCPUs (AMD EPYC).", "r²SCAN relaxation, 2 runs (12 atoms): 8 s (96 k-points, 6 steps) and 22 s (216 k-points, 3 steps) on 16 vCPUs.", "r²SCAN single point with band energies (12 atoms, 108 k-points, bands at 156 k-points): 11 s on 16 vCPUs (AMD EPYC).", "r²SCAN single point with density of states (12 atoms, 48 k-points, 384-point k-mesh for the density of states): 19 s on 16 vCPUs (Intel Xeon).", "r²SCAN+SOC single point with density of states (12 atoms, 48 k-points, 384-point k-mesh for the density of states): 58 s on 16 vCPUs (Intel Xeon).", "Together these used 40 vCPU-minutes."]}}